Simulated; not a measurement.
{"formula": "TlH4Cl", "space_group": "C2/m", "property": "electric field gradients and quadrupole couplings", "method": {"name": "r²SCAN+rVV10", "program": "dft", "known_error": "In our tests on 74 crystals, 83 quadrupole couplings of various elements lay typically 10% from the measured ones, and within 25% four times in five, though small ones can be far off."}, "notes": ["The gradients are for atoms at rest. Vzz is the tensor's principal value of largest size. A coupling is the size of eQVzz/h, for the isotope's tabulated quadrupole moment Q (Stone, IAEA, INDC(NDS)-0833, 2021). A site's number counts its element's sites in the structure's order.", "Spin–orbit coupling is left out, which can move the gradients at and beside Tl. In our tests it moved some heavy elements' by next to nothing, and Bi's in Bi₂Se₃ by over half.", "We haven't compared a gradient at Tl with measurement, so the known error doesn't cover it.", "Our tests had no ²H.", "The remaining notes are on the crystal's structure and ground state.", "Without spin–orbit coupling, the gap in r²SCAN+rVV10 of a halide of Tl or Pb is typically about 10% too narrow.", "With spin–orbit coupling a gap in r²SCAN+rVV10 is usually too narrow, so it needn't be nearer the real one than the gap without."], "values": {"sites": {"Tl": {"Vzz_1e21_V_per_m2": 23.2, "asymmetry": 0.03}, "H1": {"Vzz_1e21_V_per_m2": 3.21, "asymmetry": 0.01, "isotope": "2H", "quadrupole_coupling_size_MHz": 0.222, "highest_NQR_line_MHz": 0.166}, "H2": {"Vzz_1e21_V_per_m2": 3.1, "asymmetry": 0.0, "isotope": "2H", "quadrupole_coupling_size_MHz": 0.215, "highest_NQR_line_MHz": 0.161}, "Cl": {"Vzz_1e21_V_per_m2": -3.85, "asymmetry": 0.05, "Vzz_axis": "at 42° to the line to its nearest atom, an H", "isotope": "35Cl", "quadrupole_coupling_size_MHz": 7.61, "highest_NQR_line_MHz": 3.81}}}, "structure": {"cell": {"a": 11.122, "b": 4.378, "c": 4.421, "beta": 112.39}, "sites": [["Tl", "2a", 0, 0, 0], ["H", "4i", 0.2334, 0, 0.7206], ["H", "4i", 0.2822, 0, 0.8928], ["Cl", "2d", 0, 0.5, 0.5]], "relaxed_in": "r²SCAN+rVV10", "starting_structure": "a calculated one from the Alexandria database"}, "ground_state": {"method": "r²SCAN+rVV10", "program": "dft", "energy_above_hull_meV_per_atom": 59, "magnetic_order": "none"}, "notes_on_the_results": {"notes": ["By Löwdin's projections, Cl's p orbital along the axis of Vzz holds 1.93 electrons, and the two across it 1.80 each on average. These counts move charge from anions to cations, so they compare only between sites with like neighbours, and to about 0.03 electron. In our tests an imbalance of under 0.2 electron followed the gradient poorly.", "The remaining notes are on the crystal's structure and ground state.", "The crystal's relaxation began in space group P-1 with 6 atoms in the primitive cell, and ended within 0.03 Å of the higher symmetry of space group C2/m."]}, "run_times": {"this_property": ["r²SCAN+rVV10 single point with electric field gradients (6 atoms, 420 k-points): 27 s on 4 vCPUs (Intel Xeon).", "r²SCAN+rVV10 single point (6 atoms, 420 k-points): 18 s on 4 vCPUs (Intel Xeon).", "Together these used 3.0 vCPU-minutes."]}}